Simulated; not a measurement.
{"formula": "SiC", "space_group": "R3m", "property": "band gap", "method": {"name": "HSE06, without phonons or spin–orbit coupling, but for the values that name the coupling", "program": "our DFT code", "known_error": "In our tests on 150 semiconductors to which it gave 1 to 4 eV, HSE06 missed the measured gap by 0.3 eV on average, and was up to about 1 eV too narrow in ionic ones."}, "notes": ["HSE06's band edges were sought on its k-mesh, at points where the ground state's bands lie at or near their edges, and where its own levels pointed to a narrower gap. So a place that symmetry doesn't fix is usually taken from those bands, and is only rough.", "Coordinates of k are in the reciprocal axes of the conventional cell."], "caution": "The crystal's structure or ground state is in some doubt; see the notes after the results.", "values": {"band_gap_eV": 2.85, "gap_type": "indirect", "valence_top_at": "Γ", "conduction_bottom_at": "zone-boundary point k = (0, 0.5, 1)", "least_direct_gap_eV": 4.27, "least_direct_gap_at": "near k = (0, 0.49, 0.44)", "band_gap_with_spin_orbit_eV": 2.85}, "measured": ["Measured: band gap 3.02 eV (15R, 0 K, indirect).", "Measured: band gap 3.0 eV (15R, indirect).", "Measured on SiC (cubic, F-43m): smallest direct gap 6.0 eV (300 K).", "Measured on SiC (3C, F-43m): smallest direct gap 6.0 eV (298 K)."], "structure": {"cell": {"a": 3.078, "c": 37.774}, "sites": [["Si", "3a", 0, 0, 0], ["Si", "3a", 0, 0, 0.1334], ["Si", "3a", 0, 0, 0.2668], ["Si", "3a", 0, 0, 0.5334], ["Si", "3a", 0, 0, 0.7334], ["C", "3a", 0, 0, 0.05], ["C", "3a", 0, 0, 0.1834], ["C", "3a", 0, 0, 0.3167], ["C", "3a", 0, 0, 0.5835], ["C", "3a", 0, 0, 0.7835]], "relaxed_in": "r²SCAN", "starting_structure": "a calculated one from the Materials Project"}, "ground_state": {"method": "r²SCAN", "program": "our DFT code", "energy_above_hull_meV_per_atom": 0, "band_gap_eV": 2.32, "magnetic_order": "none"}, "notes_on_the_results": {"notes": ["Spin–orbit coupling doesn't change the gap in r²SCAN on this structure, and so is taken not to change HSE06's.", "The remaining notes are on the crystal's structure and ground state.", "Another structure of this formula is level with the crystal within the error of its estimate. The estimate rests on a stored DFT result in VASP's r²SCAN, shifted by a fit to the scale of our DFT code's r²SCAN. Only the shift depends on a structure that a learned potential relaxed."]}, "run_times": {"this_property": ["Our DFT code, HSE06 single point with band energies (10 atoms, 121 k-points, bands at 2 k-points): 2.1 min on 16 vCPUs (AMD EPYC).", "Our DFT code, r²SCAN+SOC single point with band energies (10 atoms, 121 k-points, with a search for the band edges): 18 s on 16 vCPUs (AMD EPYC).", "Together these used 39 vCPU-minutes.", "Of these, the runs added for a study of the band edges with spin–orbit coupling used 4.8 vCPU-minutes."]}}